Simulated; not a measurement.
{"formula": "In2Te2S", "space_group": "I4_1md", "property": "Seebeck coefficient against doping and temperature", "of": {"carriers": "holes"}, "method": {"name": "Boltzmann equation at a constant relaxation time, on r²SCAN's bands with spin–orbit coupling and without rVV10", "program": "The DFT code and BoltzTraP2 26.3.1", "known_error": "In our only tests with gaps over 1 eV in r²SCAN, on three oxides and TiCoSb, whose gaps reach 2.2 eV, it fell short of all 14 measured coefficients, typically by a third."}, "notes": ["BoltzTraP2 interpolated the bands from 242 k-points that symmetry leaves distinct, and misses further points near the edges by about 1 meV.", "Each mass is that of one parabolic band with as many holes and the same conductivity or Seebeck coefficient.", "While one sign of carrier conducts, the coefficient depends on how the relaxation time changes with energy, and not on its length. The second set of values has scattering in proportion to the density of states, which in doped crystals missed measurements by more, nearly always falling short, and sometimes had the wrong sign.", "Doping only moves the Fermi level in the static crystal's bands, which is crude at 10²¹ per cm³. Phonon drag and polarons are left out, and whether the crystal can be so doped or so heated isn't calculated.", "The remaining notes are on the crystal's structure and ground state.", "The gap in r²SCAN+rVV10 is typically 20 to 30% too narrow, by our tests."], "caution": "Some of these results are doubtful; see the notes after them.", "values": {"net_doping_per_cm3": [1e+18, 1e+19, 1e+20, 1e+21], "seebeck_coefficient_microvolt_per_K": {"300 K": [475, 290, 158, 64], "600 K": [638, 442, 260, 101], "900 K": [700, 502, 308, 122]}, "seebeck_coefficient_with_scattering_by_density_of_states_microvolt_per_K": {"300 K": [355, 172, 58, 50], "600 K": [504, 310, 150, 95], "900 K": [604, 408, 230, 120]}, "seebeck_coefficient_by_axis_microvolt_per_K": {"a": {"300 K": [477, 292, 161, 64], "600 K": [642, 446, 264, 102], "900 K": [703, 505, 311, 123]}, "c": {"300 K": [448, 259, 106, -8], "600 K": [553, 356, 169, 10], "900 K": [601, 406, 212, 33]}}, "conductivity_over_relaxation_time_1e18_per_ohm_m_s": {"300 K": [0.054, 0.52, 4.7, 45], "600 K": [0.047, 0.47, 4.6, 44], "900 K": [0.045, 0.45, 4.5, 42]}, "conductivity_over_relaxation_time_by_axis_1e18_per_ohm_m_s": {"a": {"300 K": [0.075, 0.73, 6.7, 67], "600 K": [0.068, 0.68, 6.7, 65], "900 K": [0.066, 0.65, 6.5, 62]}, "c": {"300 K": [0.011, 0.11, 0.81, 1.8], "600 K": [0.0064, 0.062, 0.52, 1.7], "900 K": [0.0039, 0.039, 0.34, 1.4]}}, "undoped_seebeck_coefficient_microvolt_per_K": {"900 K": 213}, "undoped_seebeck_coefficient_with_scattering_by_density_of_states_microvolt_per_K": {"900 K": -9}, "undoped_seebeck_coefficient_by_axis_microvolt_per_K": {"a": {"900 K": 356}, "c": {"900 K": -762}}, "undoped_conductivity_over_relaxation_time_1e18_per_ohm_m_s": {"900 K": 0.0012}, "undoped_conductivity_over_relaxation_time_by_axis_1e18_per_ohm_m_s": {"a": {"900 K": 0.0016}, "c": {"900 K": 0.00046}}, "undoped_carriers_of_each_sign_per_cm3": {"900 K": 1.6e+16}, "fermi_level_below_the_valence_band_top_eV": {"300 K": [-0.07, 0.0, 0.08, 0.24], "600 K": [-0.22, -0.09, 0.04, 0.23], "900 K": [-0.4, -0.22, -0.03, 0.22]}, "conductivity_mass_in_electron_masses": {"300 K": [0.53, 0.54, 0.6, 0.62], "600 K": [0.59, 0.6, 0.61, 0.64], "900 K": [0.63, 0.63, 0.63, 0.67]}, "seebeck_mass_in_electron_masses": {"300 K": [0.87, 0.94, 1.4, 2.2], "600 K": [1.5, 1.6, 1.7, 1.8], "900 K": [1.7, 1.7, 1.7, 1.5]}, "highest_power_factor_over_relaxation_time_1e10_W_per_m_K2_s": {"300 K": 21, "600 K": 51, "900 K": 70}, "doping_at_that_power_factor_per_cm3": {"300 K": 6e+20, "600 K": 6e+20, "900 K": 6e+20}, "seebeck_coefficient_at_that_power_factor_microvolt_per_K": {"300 K": 88, "600 K": 142, "900 K": 166}, "with_a_coefficient_of_at_least_100_microvolt_per_K": {"highest_power_factor_over_relaxation_time_1e10_W_per_m_K2_s": {"300 K": 20}, "doping_at_that_power_factor_per_cm3": {"300 K": 4e+20}, "seebeck_coefficient_at_that_power_factor_microvolt_per_K": {"300 K": 101}}, "gap_of_these_bands_eV": 1.44}, "structure": {"cell": {"a": 7.837, "c": 12.942}, "sites": [["In", "8b", 0, 0.2445, 0], ["Te", "8b", 0, 0.2363, 0.2163], ["S", "4a", 0, 0, 0.6443]], "relaxed_in": "r²SCAN+rVV10", "starting_structure": "a calculated one from the Alexandria database"}, "ground_state": {"method": "r²SCAN+rVV10", "program": "dft", "energy_above_hull_meV_per_atom": 126, "magnetic_order": "none"}, "notes_on_the_results": {"notes": ["The bands have a gap of 1.44 eV, against a gap of 1.53 eV without spin–orbit coupling.", "Within 0.3 eV of their top, the valence bands have maxima at Γ (one valley) and at Γ (one valley, 0.09 eV lower).", "The undoped values hang on the gap, and the coefficient above all on the assumption that electrons and holes have the same relaxation time. At 900 K the two sets disagree even in its sign, so the bands alone don't settle it. At 900 K they hold only for a perfect crystal, since a real one's defects can outnumber so few carriers. At 300 and 600 K the gap is too wide for the sums to give them.", "The values without an axis are for grains of all orientations side by side. It can conduct under 5% as well along c as it does at best, so the coefficient there is of little use, and a few carriers of the other sign can set it.", "The highest power factor is sought among the dopings of 10¹⁷ to 10²¹ per cm³ that give the coefficient the carriers' own sign, and leave the Fermi level within 0.5 eV of the gap. At 300 K its coefficient is under 100 μV/K in size, so the carriers' own conduction of heat would leave a poor thermoelectric.", "The remaining notes are on the crystal's structure and ground state.", "Another structure of this formula, one from Alexandria in space group C2/m, lies 61 meV per atom below the crystal."]}, "run_times": {"this_property": ["r²SCAN single point, 2 runs (10 atoms): 10 s (3×3×3 k-mesh) and 19 s (5×5×5 k-mesh) on 4 vCPUs (AMD EPYC).", "r²SCAN single point with band energies, 2 runs (10 atoms, 3×3×3 k-mesh): 11 s (bands at 3 k-points) and 18 s (bands at 21 k-points) on 4 vCPUs (AMD EPYC).", "r²SCAN+SOC single point with band energies, 3 runs (10 atoms, 3×3×3 k-mesh): from 26 s (bands at 18 k-points) to 2.0 min (bands at 174 k-points) on 16 vCPUs (Intel Xeon), summing to 3.6 min.", "r²SCAN+SOC single point with band energies (10 atoms, 3×3×3 k-mesh, bands at 3 k-points): 13 s on 4 vCPUs (AMD EPYC).", "BoltzTraP2, band interpolation and Boltzmann transport (10 atoms, 16 bands, 242 irreducible k-points): 11 s on 4 vCPUs (AMD EPYC).", "BoltzTraP2, band interpolation and search for valleys (10 atoms, 16 bands, 242 irreducible k-points): 10 s on 4 vCPUs (Intel Xeon).", "Together these used 64 vCPU-minutes."]}}